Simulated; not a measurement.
{"material": "amorphous Si₄₂Al₂₃Zr₂₃Sr₁₂ oxynitride with 44% N", "nominal_atomic_percent": {"Al": 9.4, "N": 26.02, "O": 33.11, "Si": 17.17, "Sr": 4.9, "Zr": 9.4}, "how_its_cells_were_made": "The learned potential PET-MAD-S 1.6 cooled 6 melts of about 101 atoms (starting temperature 3900 to 4200 K) at 86 to 91 K/ps, with its pressure corrected to DFT's, to 45% of their starting temperature, and then to 300 K in a few ps. VASP, in r²SCAN+rVV10 without spin, then relaxed each glass's atoms and volume at 0 K. Springs kept the hot anions from pairing. So fast a quench leaves more disorder than a real glass has, and the composition may really crystallise or unmix.", "cell": "Number 6 of 6. One cell's values scatter about the glass's.", "atoms_in_the_cell": {"Al": 10, "N": 26, "O": 33, "Si": 17, "Sr": 5, "Zr": 9}, "structure": {"method": "A learned potential's quench, last relaxed in r²SCAN+rVV10 by our DFT code.", "cubic_cell_side_angstrom": 10.843, "positions_angstrom": {"Al": [[8.7, 1.45, 0.49], [10.82, 9.38, 6.21], [6.56, 8.23, 1.07], [7.74, 9.34, 7.31], [4.23, 4.95, 9.95], [0.37, 7.89, 9.02], [8.99, 7.34, 5.44], [0.38, 2.86, 7.68], [5.03, 5.74, 1.9], [3.08, 2.47, 9.15]], "N": [[1.47, 6.6, 9.82], [6.24, 10.4, 3.61], [8.1, 8.51, 2.03], [0.32, 9.66, 9.79], [2.36, 3.9, 3.68], [5.68, 4.07, 2.15], [9.15, 1.13, 9.51], [6.93, 2.43, 8.28], [0.51, 3.42, 5.89], [7.48, 2.85, 0.44], [1.31, 6.64, 4.03], [10.3, 6.57, 6.45], [2.6, 4.08, 9.89], [8.28, 9.44, 9.1], [9.67, 10.41, 0.77], [8.41, 5.52, 2.48], [5.49, 1.09, 6.19], [5.32, 3.57, 10.25], [10.82, 4.34, 8.75], [9.62, 7.03, 9.41], [5.38, 9.58, 0.97], [9.22, 0.09, 3.52], [1.19, 8.53, 7.43], [0.71, 8.36, 1.73], [5.08, 1.41, 1.51], [3.27, 10.67, 2.94]], "O": [[3.11, 1.23, 10.34], [6.92, 7.47, 10.36], [2.65, 1.79, 5.29], [2.89, 8.9, 10.7], [9.52, 2.32, 7.13], [5.6, 3.81, 6.1], [0.76, 1.66, 3.67], [2.14, 5.28, 7.47], [4.3, 6.24, 0.31], [3.53, 6.26, 2.71], [6.17, 7.0, 2.32], [6.99, 2.3, 3.93], [8.04, 0.3, 6.97], [9.68, 7.55, 3.76], [3.82, 10.46, 8.08], [5.96, 9.36, 6.91], [4.73, 5.85, 8.51], [9.07, 9.02, 6.1], [7.44, 7.18, 4.59], [1.59, 1.8, 8.33], [0.66, 0.09, 6.6], [7.54, 0.33, 1.43], [9.36, 2.72, 4.27], [9.73, 2.27, 1.81], [4.16, 2.89, 7.83], [7.85, 4.77, 9.31], [8.63, 4.49, 6.12], [0.73, 9.11, 4.55], [7.6, 7.42, 7.73], [1.36, 0.21, 1.13], [3.68, 6.59, 5.77], [1.38, 5.38, 1.62], [3.69, 9.86, 5.63]], "Si": [[9.5, 10.31, 9.85], [8.12, 7.76, 9.28], [6.95, 3.49, 9.7], [10.01, 1.54, 3.28], [5.96, 0.01, 1.98], [5.7, 2.86, 0.91], [1.5, 5.07, 9.05], [9.67, 3.36, 5.74], [8.66, 10.08, 2.14], [2.11, 5.46, 3.12], [5.6, 2.49, 7.11], [8.0, 7.09, 3.02], [8.34, 1.49, 8.04], [0.46, 9.79, 0.76], [0.4, 7.91, 3.38], [4.76, 10.49, 6.7], [1.56, 2.85, 4.71]], "Sr": [[1.67, 2.7, 1.2], [5.02, 8.2, 4.31], [4.85, 8.26, 9.15], [9.96, 5.6, 0.5], [4.6, 2.38, 3.91]], "Zr": [[7.32, 0.61, 4.81], [2.22, 10.75, 4.51], [9.24, 5.5, 7.92], [4.17, 5.06, 6.84], [3.5, 10.66, 0.9], [1.45, 6.77, 6.16], [1.76, 10.51, 8.26], [2.36, 7.15, 0.7], [7.75, 3.7, 2.57]]}}, "density": {"method": "The volume that VASP's r²SCAN+rVV10 gave after the learned potential's quench.", "known_error": "It was 4% from the measured density (root mean square) in 45 oxide glasses and dense films.", "g_per_cm3": 3.78}, "thermal_conductivity": {"method": "Calculated by the harmonic theory of Allen and Feldman, in r²SCAN+rVV10 without spin, by our plane-wave PAW DFT code. That relaxed the cell's atoms again at its volume, to 0.003 eV/Å, and found its force constants by perturbation theory, at 500 eV and Γ. They were interpolated to 4×4×4 wavevectors, with the long-ranged forces of the Born charges. A mode's diffusivity sums its couplings to the others by the heat flux, and we gave that sum's delta function a Gaussian's standard deviation of 1.4 meV, which is four spacings of the lower half of the modes. The modes have Bose–Einstein statistics, and the structure is frozen at every temperature. Anharmonicity, the long free paths of sound waves, any electrons' heat and a film's interfaces are left out.", "known_error": "It usually reads low, and it failed its check on films. For about 55 bulk oxide glasses at room temperature, it gave a median 0.8 of the measured value, and 0.65 to 1.1 for eight in ten. About a quarter of those were measured as diffusivities, which we multiplied by our own heat capacities. For 19 oxide and nitride films the median was 0.8 too, but that range was 0.5 to 1.6, and it predicted the changes between one laboratory's films no better than assuming none. In–Zn and In–Ga–Zn oxides read 0.45 to 0.75, and no oxide of Hf or Zr could be checked. Other temperatures are nearly unchecked, and the cold values can be much lower still, as Si₃N₄'s was at 100 K.", "at_300_k_w_per_m_k": 0.878, "along_x_y_and_z_at_300_k_w_per_m_k": [0.857, 0.892, 0.885], "by_temperature_w_per_m_k": {"100 K": 0.403, "150 K": 0.581, "200 K": 0.711, "250 K": 0.807, "300 K": 0.878, "400 K": 0.973, "500 K": 1.03, "600 K": 1.07}}, "dielectric_response": {"method": "Perturbation theory in r²SCAN+rVV10 by our DFT code, on a shifted 2×2×2 mesh, with the ions' part from the harmonic modes at Γ. One soft mode can dominate that part in a cell.", "known_error": "These weren't themselves checked against measurements. In 356 oxide cells both constants were a median 2% above those of a method in VASP, whose static constant erred by about 25% against measured oxides. That one was 1.6 to 1.8 times too high for five of nine films with much La or Zr, and only 0.4 to 0.6 of the four highest measured constants, those of Nb₂O₅, SrTa₂O₆, LaLuO₃ and a bismuth borate.", "electronic_dielectric_constant": 3.82, "static_dielectric_constant": 12.8, "mean_born_charges_e": {"Al": 2.75, "N": -2.48, "O": -2.14, "Si": 3.23, "Sr": 2.52, "Zr": 4.45}}, "run_times": ["r²SCAN+rVV10 relaxation, perturbation theory with a field and Allen–Feldman sums in our DFT code (100 atoms): 413 s on 16 vCPUs (AMD EPYC)."]}